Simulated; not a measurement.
{"formula": "NaSc(SeO3)2", "space_group": "Pnma", "property": "relaxed structure and ground state", "method": {"name": "vdW-DF3-opt2", "program": "VASP 6.6.1", "in_general": "The crystal is relaxed with density functional theory in VASP, a plane-wave PAW code, using vdW-DF3-opt2, a nonlocal van der Waals functional, with spin. DFT starts from a learned potential's guess (PET-MAD or PET-OMat) where that lies near the starting structure, and from the starting structure too where the guess goes far. A few collinear magnetic orders are tried wherever a moment survives, and the relaxation keeps the starting symmetry unless such an order lowers it. All this is at 0 K, for perfectly ordered crystals, without zero-point energy, spin–orbit coupling or a Hubbard U. VASP gives the energies, forces and stresses, and our own optimiser moves the atoms and the cell, with the stress corrected for the finite cutoff."}, "values": {"volume_Å3_per_atom": 14.25, "density_g_per_cm3": 3.75, "formation_energy_eV_per_atom": -1.851, "band_gap_eV": 3.76, "least_direct_gap_eV": 3.79, "magnetic_order": "none"}, "structure": {"cell": {"a": 12.653, "b": 5.527, "c": 8.152}, "sites": [["Na", "4c", 0.1097, 0.25, 0.011], ["Sc", "4c", 0.4024, 0.25, 0.203], ["Se", "4c", 0.2062, 0.25, 0.4974], ["Se", "4c", 0.4258, 0.25, 0.7827], ["O", "4c", 0.3372, 0.25, 0.44], ["O", "4c", 0.4771, 0.25, 0.9778], ["O", "8d", 0.0061, 0.5113, 0.1954], ["O", "8d", 0.2109, 0.0059, 0.6292]], "relaxed_in": "vdW-DF3-opt2", "starting_structure": "a measured one from the Crystallography Open Database", "before_relaxation": {"space_group": "Pnma", "cell": {"a": 12.807, "b": 5.465, "c": 8.141}, "sites": [["Na", "4c", 0.1139, 0.25, 0.0119], ["Sc", "4c", 0.4001, 0.25, 0.1999], ["Se", "4c", 0.2076, 0.25, 0.4948], ["Se", "4c", 0.4312, 0.25, 0.7818], ["O", "4c", 0.3338, 0.25, 0.4359], ["O", "4c", 0.4751, 0.25, 0.9762], ["O", "8d", 0.0029, 0.5123, 0.1993], ["O", "8d", 0.2102, 0.0089, 0.6233]]}}, "measured": ["Measured at 298 K: a = 12.807 Å, b = 5.465 Å and c = 8.141 Å (Song and Ok, Inorganic Chemistry, 2015; COD 4342919). The relaxed volume is 0.1% larger. In the measured cell, the relaxed fractional coordinates put every atom within 0.07 Å of its measured place."], "notes_on_the_results": {"notes": ["Relaxed NaSc(SeO₃)₂: space group Pnma, 40 atoms in the primitive cell, 14.25 Å³ per atom, 3.75 g/cm³", "Neighbours: Na has 8 O at 2.46 to 2.90 Å [1 more O at 3.47 Å]. Sc has 6 O (1 at 2.06, 3 at 2.10 and 2 at 2.12 Å) [ScO₆ octahedron, angles 83 to 94°]. Se1 and Se2 have 3 O at 1.72 to 1.73 Å [SeO₃ trigonal pyramid]. O1 has 1 Se at 1.72 Å, 1 Sc at 2.10 Å (Se–O–Sc 129°) and 2 Na at 2.90 Å. O2 has 1 Se at 1.72 Å and 1 Sc at 2.06 Å (Se–O–Sc 131°). O3 has 1 Se at 1.73 Å, 1 Sc at 2.12 Å (Se–O–Sc 132°) and 2 Na at 2.46 and 2.59 Å. O4 has 1 Se at 1.73 Å, 1 Sc at 2.10 Å (Se–O–Sc 133°) and 1 Na at 2.84 Å. The shortest Na–Sc distance is 3.51 Å and Na–Na 3.92 Å.", "Formation energy: −1.851 eV per atom, from bcc Na (space group Im-3m), hcp Sc (space group P6_3/mmc), trigonal Se (space group P3_121) and O₂ molecules.", "Magnetism: no moments survive from a start with parallel spins.", "Band gap (vdW-DF3-opt2): 3.76 eV, indirect, from Γ to a point near k = (0, 0.06, 0.4). The least direct gap is 3.79 eV, at a point near k = (0, 0.11, 0). Here k is in the reciprocal axes of the conventional cell."]}, "run_times": {"this_calculation": ["The learned potential PET-MAD, first guess at the structure, which DFT may not use (40 atoms): 17 s on 4 vCPUs (AMD EPYC).", "VASP, vdW-DF3-opt2 single point, 2 runs (40 atoms): 2.7 min (12 k-points, spin-polarised, light settings) and 4.7 min (36 k-points) on 32 vCPUs.", "The learned potential PET-OMat, finite-difference Hessian to precondition DFT's relaxation (40 atoms): 10 s on 4 vCPUs (Intel Xeon).", "VASP, vdW-DF3-opt2 relaxation (40 atoms, 12 k-points, 4 steps): 5.8 min on 32 vCPUs (Intel Xeon).", "VASP, vdW-DF3-opt2 single point with band energies (40 atoms, 16 k-points, bands at 92 k-points): 34 min on 32 vCPUs (AMD EPYC).", "Together these used 25 vCPU-hours."]}}